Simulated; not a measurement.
{"material": "amorphous SiO₂/largely crystalline HfO₂ with an oxide layer of Pr, at 10.9×10¹⁴ cations/cm²", "family": "thinner and thicker dipole layers between amorphous silica and largely crystalline hafnia", "design": {"dopant": "Pr", "codopant": null, "share": 50, "cations": 12}, "added_cations_1e14_per_cm2": {"Pr": 10.88}, "method": "Learned potentials made this structure. NEP89 quenched the two films, and PET-MAD relaxed them, and then, with every mass set to 25 u, melted the middle of the stack at 5000 K, held it at 3200 K for 4.5 ps, cooled it to 1400 K in 9 ps and then to 100 K, and relaxed it. r²SCAN in our DFT code at 500 eV (PAW, Γ point, dipole correction) then relaxed it for up to 12 steps, towards 0.12 eV/Å. Atoms tagged 0 stayed where the potentials put them, and those tagged 2 moved as one body. The undoped stacks' and crystalline oxides' values were calculated beforehand in our DFT code, with the same PAW files. A threshold shift is the vacuum step of a blank, which is the same stack with a layer of HfO₂, less this stack's. The learned potential is poor for open 4f shells, so it melted La in place of Pr, and only the DFT relaxation tells the two apart. There Pr is trivalent, with its 4f electrons held in the core, so their levels are left out of the gap. The blank's layer has as many cations as this one. What HSE06 adds to the blank is taken from a blank with eight. No cell was tested for whether bonds still join the silica to the hafnia.", "check_against_measurements": "At this dose the method failed its check. With La, Al and Y, mean shifts from the blank were 0.37 V off, where predicting no shift gives 0.29, though the three came out in the measured order. From the stack with no layer, which wasn't the check's zero, they were 0.20 V off. The measured values were interpolated or scaled from other doses, and the other elements and quantities are unchecked at this one. No measured shift was compared for Pr.", "limits": "There is no silicon channel, gate metal or fixed charge, and the layer was put at the interface by hand. The potentials have no explicit long-range electrostatics. PET-MAD's energies favour large dipoles more than r²SCAN's do, so it probably exaggerates differences between layers. The slab's free faces can set its gap. The melt's height is fixed by an assumed volume for each oxide, which the added thickness mostly repeats.", "note": "This is one small glass. Its step scatters from glass to glass by 0.6 to 1.2 V, depending on the layer, so only the mean of many is a prediction. A state's shares are as our DFT code divides it among the atoms, and another division would give other shares.", "caution": "Some of these results are doubtful; see the notes after them.", "zero_of_the_shifts": "The blank only adds HfO₂ to HfO₂, which should shift nothing, yet its vacuum step lies 0.41 ± 0.05 V from that of the stack with no layer, for an unknown cause. So the zero of these shifts is unsure by about that much, and those from the blank were mostly more negative than the measured ones.", "threshold_shift_of_all_cells_V": {"mean": -0.858, "standard_error": 0.08, "cells": 127, "mean_from_the_stack_with_no_layer": -0.445}, "r2SCAN": {"vacuum_step_hafnia_less_silica_eV": 0.274, "slab_gap_eV": 3.879, "highest_filled_state_shares": {"O": 0.95, "Si": 0.0, "Hf": 0.05, "Pr": 0.0}, "lowest_empty_state_shares": {"O": 0.67, "Si": 0.21, "Hf": 0.01, "Pr": 0.11}, "threshold_shift_V": -1.988, "largest_force_left_eV_per_angstrom": 0.691, "dopants": {"Pr": {"effective_coordination_number": 5.69, "oxygen_bond_angstrom": 2.44, "share_of_its_oxygens_on_Si": 0.47, "share_of_its_oxygens_on_Hf": 0.42}}, "Si_O_Si_bridges": 39, "oxygens_on_one_Si": 18, "O_O_bonds": 0}, "structure_from_the_learned_potentials": {"cell_angstrom": [10.5, 10.5, 31.0], "elements": "O Si Si O O Si Si O O Si O O O O O O Si Si O O O O O Si O O O O O Si O O Si Si Si O O O O O Si O Si O O Si O Si O O O O O O Si Si Si O Si O Si O O O O O Si Si Si O O O O O O O Hf O O Hf Hf O Hf O Hf O O Hf O O O Hf O O Hf O Hf O O Hf O O O O Hf O O O Hf Hf O O O Hf O Hf O Hf O O O Hf O Hf O Hf O O O Hf O O Hf O O Hf O Hf O O O Hf O O O O Pr O Pr O Pr O Pr O O O Pr O O O Pr O O O Pr O O O O Pr Pr Pr Pr Pr", "tags": "011101101001001000001100111100000101100011010011010001100011010011011000122121121211212112122221111211222212211222212111211221121211122122112122111111111111111111111111111111", "positions_angstrom": [[3.617, 1.126, 7.412], [0.306, 0.859, 11.699], [7.208, 2.096, 11.148], [7.881, 0.93, 10.164], [2.63, 7.328, 5.586], [4.533, 8.293, 12.734], [3.234, 2.74, 19.894], [6.095, 4.151, 5.823], [1.133, 7.42, 12.5], [1.507, 3.139, 6.208], [9.418, 0.23, 6.04], [1.529, 1.786, 12.242], [2.141, 4.634, 5.969], [0.182, 6.115, 6.032], [5.655, 9.364, 13.111], [10.441, 2.784, 5.876], [6.279, 2.517, 6.013], [1.749, 6.162, 6.362], [7.219, 9.412, 6.891], [8.988, 1.961, 7.962], [3.194, 9.129, 12.241], [6.581, 1.238, 12.321], [2.459, 2.173, 5.312], [8.832, 9.543, 6.992], [8.378, 3.038, 11.77], [3.967, 2.647, 12.556], [8.762, 7.877, 10.771], [2.69, 9.415, 18.128], [9.32, 8.074, 6.596], [2.61, 7.685, 8.681], [4.846, 8.746, 6.352], [6.202, 2.205, 7.612], [6.778, 5.261, 6.813], [8.586, 5.96, 16.944], [9.443, 6.507, 6.968], [10.388, 1.333, 10.176], [6.172, 2.921, 10.195], [1.699, 2.822, 7.803], [9.465, 6.393, 8.599], [7.808, 2.2, 5.561], [1.793, 8.616, 11.646], [4.959, 7.506, 11.346], [3.26, 8.761, 6.129], [1.928, 7.946, 10.121], [5.09, 1.649, 5.296], [9.194, 1.832, 6.338], [2.92, 1.835, 10.014], [2.756, 2.627, 11.491], [9.324, 9.931, 8.491], [6.729, 6.351, 9.966], [3.969, 6.852, 8.995], [2.619, 8.9, 7.607], [6.53, 4.688, 8.313], [0.833, 9.85, 11.429], [8.453, 4.605, 12.268], [3.077, 2.262, 8.439], [6.088, 8.315, 7.259], [6.265, 6.781, 6.768], [8.351, 6.589, 9.947], [9.702, 0.71, 12.84], [3.602, 1.123, 5.782], [7.224, 2.625, 17.863], [8.343, 5.433, 6.468], [1.749, 6.509, 7.969], [8.818, 5.668, 18.499], [9.87, 5.068, 12.939], [5.746, 3.326, 8.69], [9.184, 0.914, 9.185], [5.365, 7.207, 9.836], [5.972, 8.356, 8.891], [3.092, 10.142, 5.279], [4.138, 3.494, 8.54], [10.088, 9.851, 16.05], [0.23, 7.808, 23.698], [0.278, 9.559, 25.652], [3.204, 10.432, 15.246], [1.644, 9.557, 24.178], [2.108, 3.957, 20.128], [1.384, 7.302, 16.211], [6.893, 2.55, 24.196], [0.01, 7.772, 21.547], [5.482, 0.805, 23.708], [5.179, 0.968, 21.582], [4.35, 3.012, 21.072], [9.485, 4.301, 25.288], [7.254, 0.806, 15.472], [8.337, 9.555, 25.718], [2.824, 6.235, 20.278], [4.335, 5.931, 21.561], [8.004, 4.3, 23.909], [6.843, 6.138, 22.077], [6.893, 6.051, 24.196], [3.08, 9.555, 25.712], [8.339, 6.054, 25.718], [1.644, 2.556, 24.175], [6.642, 9.628, 22.059], [5.289, 7.946, 21.571], [3.86, 2.81, 18.4], [1.018, 2.422, 22.055], [6.896, 9.552, 24.191], [9.339, 9.451, 21.899], [1.421, 9.495, 22.015], [5.523, 2.55, 25.668], [5.477, 4.3, 23.71], [1.643, 6.057, 24.177], [2.759, 7.807, 23.894], [1.473, 5.99, 21.944], [8.007, 7.802, 23.904], [9.483, 7.803, 25.288], [0.368, 4.194, 21.384], [4.141, 9.717, 21.711], [5.479, 7.796, 23.709], [8.338, 2.55, 25.721], [9.485, 0.804, 25.287], [5.524, 6.049, 25.668], [8.928, 2.003, 18.684], [0.227, 4.306, 23.696], [2.624, 9.608, 20.172], [4.213, 7.245, 13.886], [3.183, 1.128, 20.282], [0.28, 2.556, 25.653], [0.042, 0.601, 21.551], [6.578, 2.549, 22.105], [4.226, 4.304, 25.29], [5.522, 9.553, 25.659], [5.759, 4.392, 21.61], [1.352, 7.728, 20.001], [2.761, 0.805, 23.892], [7.198, 5.313, 16.408], [4.226, 7.803, 25.29], [9.825, 3.392, 19.919], [9.182, 8.066, 19.881], [7.886, 9.7, 20.362], [2.757, 4.309, 23.894], [0.279, 6.054, 25.654], [7.98, 9.528, 16.088], [0.232, 0.81, 23.696], [4.227, 0.803, 25.288], [6.112, 0.467, 19.916], [8.823, 1.033, 20.562], [8.01, 0.803, 23.901], [7.945, 6.312, 20.177], [3.08, 2.556, 25.704], [3.08, 6.058, 25.709], [9.874, 2.199, 16.965], [9.763, 5.265, 16.023], [1.713, 4.751, 16.825], [3.887, 7.933, 20.093], [0.244, 8.79, 17.995], [0.723, 0.004, 19.751], [3.633, 8.219, 16.259], [3.286, 5.736, 18.445], [0.706, 5.64, 11.01], [8.787, 5.225, 10.727], [3.911, 5.421, 15.902], [7.164, 4.901, 13.159], [5.296, 4.607, 17.64], [6.66, 7.926, 20.073], [2.269, 4.145, 11.215], [6.487, 4.88, 19.805], [4.792, 4.804, 13.931], [5.968, 9.236, 16.665], [8.35, 8.655, 14.265], [9.518, 5.918, 21.394], [10.22, 7.202, 14.602], [1.936, 3.051, 15.508], [8.749, 7.573, 16.714], [8.224, 10.368, 18.234], [5.62, 3.078, 15.277], [1.101, 1.078, 15.236], [8.002, 3.07, 15.536], [5.667, 0.769, 17.709], [4.963, 1.023, 14.078], [7.905, 9.604, 12.289]]}, "structure_after_r2SCAN": {"cell_angstrom": [10.5, 10.5, 31.0], "elements": "O Si Si O O Si Si O O Si O O O O O O Si Si O O O O O Si O O O O O Si O O Si Si Si O O O O O Si O Si O O Si O Si O O O O O O Si Si Si O Si O Si O O O O O Si Si Si O O O O O O O Hf O O Hf Hf O Hf O Hf O O Hf O O O Hf O O Hf O Hf O O Hf O O O O Hf O O O Hf Hf O O O Hf O Hf O Hf O O O Hf O Hf O Hf O O O Hf O O Hf O O Hf O Hf O O O Hf O O O O Pr O Pr O Pr O Pr O O O Pr O O O Pr O O O Pr O O O O Pr Pr Pr Pr Pr", "tags": "011101101001001000001100111100000101100011010011010001100011010011011000122121121211212112122221111211222212211222212111211221121211122122112122111111111111111111111111111111", "positions_angstrom": [[3.617, 1.126, 7.412], [0.237, 0.823, 11.786], [7.17, 1.998, 11.082], [7.739, 0.786, 10.104], [2.63, 7.328, 5.586], [4.537, 8.067, 12.739], [3.26, 1.273, 19.321], [6.095, 4.151, 5.823], [1.056, 7.148, 12.231], [1.507, 3.139, 6.208], [9.418, 0.23, 6.04], [1.495, 1.791, 12.104], [2.141, 4.634, 5.969], [0.182, 6.115, 6.032], [5.568, 9.254, 12.968], [10.441, 2.784, 5.876], [6.279, 2.517, 6.013], [1.749, 6.162, 6.362], [7.219, 9.412, 6.891], [8.988, 1.961, 7.962], [3.079, 8.853, 12.468], [6.585, 1.444, 12.459], [2.459, 2.173, 5.312], [8.832, 9.543, 6.992], [8.5, 2.923, 11.294], [3.899, 2.726, 12.356], [8.639, 8.035, 10.663], [2.563, 8.224, 17.521], [9.32, 8.074, 6.596], [2.61, 7.685, 8.681], [4.846, 8.746, 6.352], [6.202, 2.205, 7.612], [6.778, 5.261, 6.813], [8.66, 4.615, 16.296], [9.443, 6.507, 6.968], [10.32, 1.151, 10.221], [6.11, 2.875, 10.192], [1.699, 2.822, 7.803], [9.465, 6.393, 8.599], [7.808, 2.2, 5.561], [1.707, 8.506, 11.687], [4.863, 7.468, 11.26], [3.26, 8.761, 6.129], [1.917, 8.081, 10.076], [5.09, 1.649, 5.296], [9.194, 1.832, 6.338], [2.951, 1.696, 9.951], [2.676, 2.629, 11.316], [9.324, 9.931, 8.491], [6.724, 6.323, 9.978], [3.969, 6.852, 8.995], [2.619, 8.9, 7.607], [6.53, 4.688, 8.313], [0.767, 9.773, 11.762], [8.776, 4.351, 12.01], [3.077, 2.262, 8.439], [6.088, 8.315, 7.259], [6.265, 6.781, 6.768], [8.333, 6.671, 9.952], [9.538, 0.828, 12.852], [3.602, 1.123, 5.782], [7.326, 1.267, 17.259], [8.343, 5.433, 6.468], [1.749, 6.509, 7.969], [8.847, 4.286, 17.851], [10.313, 4.568, 12.475], [5.746, 3.326, 8.69], [9.108, 0.873, 9.208], [5.371, 7.185, 9.811], [5.972, 8.356, 8.891], [3.092, 10.142, 5.279], [4.138, 3.494, 8.54], [10.388, 8.478, 15.551], [0.237, 6.34, 23.057], [0.286, 8.092, 25.012], [3.801, 9.527, 15.427], [1.652, 8.09, 23.537], [2.13, 2.459, 19.574], [1.558, 6.018, 15.771], [6.901, 1.083, 23.555], [0.008, 6.319, 20.945], [5.489, -0.662, 23.067], [5.242, -0.519, 20.918], [4.397, 1.532, 20.463], [9.492, 2.834, 24.647], [7.523, -0.46, 14.981], [8.344, 8.088, 25.077], [2.817, 4.767, 19.633], [4.361, 4.492, 20.859], [8.012, 2.833, 23.268], [6.856, 4.661, 21.44], [6.9, 4.584, 23.555], [3.087, 8.088, 25.071], [8.346, 4.587, 25.077], [1.651, 1.089, 23.534], [6.635, 8.186, 21.404], [5.295, 6.481, 20.89], [3.916, 1.272, 17.833], [1.035, 0.955, 21.437], [6.904, 8.085, 23.55], [9.342, 8.002, 21.277], [1.429, 8.046, 21.372], [5.53, 1.083, 25.027], [5.485, 2.833, 23.069], [1.65, 4.59, 23.536], [2.767, 6.34, 23.253], [1.5, 4.55, 21.308], [8.015, 6.335, 23.263], [9.491, 6.336, 24.647], [0.396, 2.748, 20.819], [4.15, 8.226, 21.049], [5.486, 6.329, 23.068], [8.345, 1.083, 25.08], [9.493, -0.663, 24.646], [5.531, 4.582, 25.028], [8.951, 0.631, 18.175], [0.235, 2.839, 23.055], [2.623, 8.173, 19.592], [4.465, 6.773, 13.693], [3.168, -0.331, 19.704], [0.288, 1.089, 25.012], [0.022, -0.826, 20.938], [6.615, 1.084, 21.461], [4.234, 2.837, 24.649], [5.53, 8.086, 25.018], [5.799, 2.914, 20.969], [1.38, 6.291, 19.393], [2.769, -0.662, 23.251], [7.251, 3.999, 15.775], [4.234, 6.336, 24.649], [9.747, 2.009, 19.439], [9.185, 6.596, 19.294], [7.904, 8.265, 19.721], [2.765, 2.842, 23.253], [0.287, 4.587, 25.013], [8.1, 8.248, 15.705], [0.24, -0.657, 23.055], [4.235, -0.664, 24.647], [6.137, -0.979, 19.232], [8.795, -0.384, 20.025], [8.018, -0.664, 23.26], [7.978, 4.838, 19.556], [3.088, 1.089, 25.064], [3.088, 4.59, 25.068], [10.102, 0.933, 16.61], [9.881, 3.968, 15.411], [1.886, 3.602, 15.947], [3.892, 6.486, 19.328], [0.211, 7.229, 17.514], [0.707, -1.4, 19.124], [3.901, 6.938, 15.999], [3.162, 4.123, 17.825], [0.777, 5.596, 10.523], [8.888, 5.329, 10.668], [4.231, 4.601, 15.459], [7.643, 4.678, 13.038], [5.355, 3.14, 17.065], [6.683, 6.452, 19.443], [2.27, 4.07, 10.779], [6.505, 3.42, 19.162], [5.396, 4.201, 13.634], [6.2, 7.844, 16.312], [8.404, 7.676, 13.798], [9.534, 4.483, 20.8], [10.335, 6.322, 14.181], [2.528, 1.593, 15.096], [8.824, 6.246, 16.144], [8.508, 8.95, 17.702], [5.647, 1.986, 15.006], [1.604, -0.362, 16.089], [8.231, 1.735, 14.994], [5.628, -0.482, 16.924], [4.246, 0.724, 13.767], [7.888, 9.506, 12.512]]}, "notes_on_the_results": {"known_limit": "Where our DFT code holds a lanthanide's 4f shell in the core, it uses pslibrary's PAW files with an added f projector. That projector was set by agreement with VASP, so a repeat in VASP isn't wholly independent. "}, "run_times": ["melt and quench of 2 cells with the learned potential PET-MAD, 64 runs (174 atoms): 2,315 to 6,805 s each on 4 vCPUs (AMD EPYC, Intel Xeon).", "r²SCAN relaxation in our DFT code, 128 runs (174 atoms): 188 to 1,014 s each on 16 vCPUs (AMD EPYC, Intel Xeon).", "HSE06 single point in our DFT code, 4 runs (174 atoms): 614 to 946 s each on 16 vCPUs (AMD EPYC, Intel Xeon)."]}